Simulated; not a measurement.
{"formula": "YAgS2", "space_group": "Pnma", "property": "dielectric response", "method": {"name": "r²SCAN perturbation theory, at 0 K", "program": "dft", "known_error": "In our tests against measurements, in r²SCAN, electronic permittivities over 5, in transition metals' compounds, were typically 16% too high (12 crystals)."}, "notes": ["The indices and the reflectance, at normal incidence, hold well below the gap and above the vibrations, and the polarisability is by Clausius and Mossotti's relation. A single permittivity is a mean over directions, and the single index and the reflectance follow from the mean electronic permittivity. The principal indices are listed lowest first, and the birefringence is their spread.", "Tensors have x along a and y in the plane of a and b, and a Born tensor is that of the atom at its site's listed position, with a row for each direction of the field. An element's sites are numbered in the structure's order.", "The listed frequencies are harmonic, at Γ and transverse, with each degenerate set given once. Stability away from Γ wasn't calculated.", "The remaining notes are on the crystal's structure and ground state.", "r²SCAN puts Cu's and Ag's filled d levels too high, so such a compound's gap is typically 0.6 to 1.1 eV too narrow, and can close."], "caution": "Some of these results are doubtful; see the notes after them.", "structure": {"cell": {"a": 13.459, "b": 4.059, "c": 6.684}, "sites": [["Ag", "4c", 0.0718, 0.25, 0.0792], ["Y", "4c", 0.363, 0.25, 0.0108], ["S", "4c", 0.0369, 0.25, 0.713], ["S", "4c", 0.2205, 0.25, 0.301]], "relaxed_in": "r²SCAN", "starting_structure": "a guess, made by putting other elements into another crystal's structure, and relaxing or resizing it with learned potentials"}, "values": {"static_permittivity": null, "electronic_permittivity": 6.26, "ionic_permittivity": null, "refractive_index": 2.5, "principal_refractive_indices": [2.457, 2.475, 2.575], "birefringence": 0.118, "reflectance_below_the_gap": 0.184, "electronic_polarisability_Å3_per_formula_unit": 13.9, "static_permittivity_tensor": null, "electronic_permittivity_tensor": [[6.04, 0, 0], [0, 6.13, 0], [0, 0, 6.63]], "born_charges_e": [{"site": "Ag", "mean": 0.94, "tensor": [[0.89, 0, -0.07], [0, 0.88, 0], [-0.11, 0, 1.06]]}, {"site": "Y", "mean": 4.06, "tensor": [[4.03, 0, -0.42], [0, 4.34, 0], [-0.21, 0, 3.8]]}, {"site": "S1", "mean": -2.54, "tensor": [[-2.43, 0, 0.26], [0, -2.76, 0], [0.12, 0, -2.44]]}, {"site": "S2", "mean": -2.46, "tensor": [[-2.49, 0, 1.04], [0, -2.46, 0], [1.02, 0, -2.43]]}], "infrared_active_frequencies_cm-1": [3, 34, 46, 65, 113, 117, 162, 184, 205, 215, 217, 244, 249, 256, 284, 296, 322], "permittivity_that_each_adds": null, "other_optical_frequencies_cm-1": [4, 41, 42, 48, 48, 50, 55, 74, 78, 81, 83, 133, 153, 172, 184, 201, 203, 205, 217, 219, 221, 224, 239, 249, 288, 308, 313, 347], "highest_polar_longitudinal_frequency_cm-1": 347}, "ground_state": {"method": "r²SCAN", "program": "dft", "energy_above_hull_meV_per_atom": 0, "magnetic_order": "none"}, "notes_on_the_results": {"notes": ["The static permittivity is too unsure to count as a result. A polar vibration, at 3 cm⁻¹, is too near zero to tell whether the crystal would distort, since for such a vibration a real frequency under 20 cm⁻¹ can't be told from an imaginary one. As calculated, the static permittivity would be 14.2 along a, 816 along b and 15.4 along c, with a mean of 282. The polar vibrations' mean frequency, weighted by what each adds and taken over inverse squares, is only roughly 3 cm⁻¹.", "The lowest optical vibration's kinetic energy is 59% Ag, 24% Y and 17% S, and the highest one's 87% S and 12% Y.", "The structure's symmetry forbids piezoelectricity."]}, "run_times": {"this_property": ["r²SCAN DFPT Γ-point phonons, permittivity and Born charges with their ground state (16 atoms, 40 k-points, further k-points of its own for the field's response): 38 s on 16 vCPUs (AMD EPYC).", "r²SCAN DFPT Γ-point phonons with their ground state (16 atoms, 160 k-points): 66 s on 16 vCPUs (AMD EPYC).", "Together these used 28 vCPU-minutes."]}}